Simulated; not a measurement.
{"subject": "A step of wet etching: the Si–Si bond of SiH(GeH₃)₂–SiH₃, attacked in water by HF₂⁻, with 3 further water molecules", "context": "The cluster is a free molecule that stands for one site of SiGe, with no lattice to hold it. The etchant is met in buffered and dilute HF. Clusters and etchants are crossed systematically, so this needn't be a workable etch, and one step's rate isn't a film's etch rate.", "cluster_smiles": "[GeH3][SiH:1]([GeH3])[SiH3:2]", "etchant_smiles": "[F-:3].F", "numbered_atoms": "1 is the centre, 2 leaves it, and 3 or an atom like it attacks. Protons on N, O, S and halogens are free to move, so the names are of the starting forms.", "total_charge": -1, "method": {"search": "A learned potential (OrbMol-v2), with a correction for the solvent that we fitted to DFT, searched at random for the complexes, intermediates and saddles, with protons passing directly or by way of the other molecules. It kept only paths on which the named etchant breaks the named bond, though a water may bind the centre too, and which leave the cluster's other bonds whole. So an attack by another of the molecules, on another bond or on a capping group may be faster. Most of that search ran on a quicker network that we taught to copy the potential, which then refined the lowest. All structures are closed shells, so no path by way of radicals, or of the solid's own electrons and holes, was searched.", "structures_and_vibrations": "B3LYP-D4 in PySCF, in a C-PCM continuum of water with SMD's radii (but at least 2 Å for metals), then converged the lowest candidates, followed each saddle downhill to both its ends by relaxations in short steps, and gave the vibrations, by differences of its forces. Its basis is def2-SVP on H to F, and def2-TZVP on heavier atoms without the main groups' f functions, with diffuse functions on N, chalcogens and halogens. Every structure, vibration and energy here is from DFT or beyond. ", "energies": "Final energies are single points by PySCF, in the def2-TZVPD basis with density fitting, in SMD's continuum of water at 25 °C, with SMD18's radii for Br and I and at least 2 Å for each metal. Elements past Kr have def2's scalar-relativistic core potentials, and there is no other relativity, no spin–orbit coupling and no counterpoise correction. The second continuum is C-PCM, with 1.2 times the van der Waals radii (1.32 Å for H, and at least 2.4 Å for metals) and no surface tensions. The values in a vacuum are on the same structures. There most ions with two or more negative charges don't bind their last electrons, which only the basis holds in. CCSD(T) is a composite estimate of its basis limit in a vacuum, with ωB97M-V's solvation energy added: Hartree–Fock in quadruple zeta, MP2's correlation extrapolated from triple and quadruple zeta (both by PySCF), and Psi4's DLPNO-CCSD(T) less its local MP2 in triple zeta, with its normal cut-offs, but for a tight one on pairs and looser ones on triples. The bases are jun-cc-pV(n+d)Z for H, B to F and Al to Cl, cc-pwCVnZ for the d block, and aug-cc-pwCVnZ less its highest diffuse shell for the heavier p block, with core potentials from Cu on. The d block's outer cores and the heavier p block's d shells are correlated, and other cores are frozen. On 14 small reactions of ours, the local approximation was 0.014 eV (0.6% of their mean size) from canonical CCSD(T) on average, and at most 0.04 eV (3%), and bound every complex a little too weakly.", "charges_and_bond_orders": "Charges, Wiberg's bond orders (both in intrinsic atomic orbitals) and frontier levels are ωB97M-V's in SMD. Atoms are numbered by their lines in that point's own structure, and angles are in degrees.", "free_energies": "A free energy adds to each method's energy the zero-point and thermal terms of a rigid rotor and harmonic oscillator, with Grimme's free-rotor entropy for soft modes, at 1 mol/L. Each state is the lowest arrangement that was found for it, with no symmetry number or entropy of conformers, so values are for one bond. Changes of conformer and of hydrogen bonds, the moves of protons away from an intermediate's centre or within the reactants' and products' complexes, and a metal's uptake of water are all taken to be fast.", "barriers_and_rates": "The barrier is the largest rise in free energy along the path, from the separate reactants, their complex, or any intermediate that is reached before that rise's top. B3LYP-D4, with estimated thermal terms, judges which minima off the path are so reached. But where such a minimum seemed deep enough to raise the barrier, and its way in lay within about 30 kJ/mol of that top, ωB97M-V at 25 °C settles it for all methods. Every method's barrier is along the path that is lowest by ωB97M-V, which needn't be its own lowest. Rates are Eyring's, with no tunnelling or recrossing. The continuum is that of pure water at 25 °C at every temperature, which is a rough stand-in for a hot or concentrated bath, and its own entropy is counted in the energy. Bringing molecules together costs a gas's entropy here, so a barrier from the separate reactants probably grows too fast with temperature, by roughly 15 kJ/mol in 100 K, and these rates give no reliable activation energy."}, "known_errors": "These calculations missed their check against measurements, in every method. On 31 measured rates of molecules in water, ωB97M-V's barriers are 13 kJ/mol (17%) off on average, which is over a hundredfold in rate. It orders 49 of 53 clearly different pairs of molecules' rates rightly, but its differences are about as far off as the measured ones are large. Against 19 etch rates of Si, Ge and their compounds, each taken as one site's barrier, it's 27 kJ/mol (30%) off, and orders only 16 of 21 clear pairs rightly, so it doesn't predict selectivities. Its 22 activation energies are 30 kJ/mol (51%) too low on average. No molecule tested an oxidation, fluoride's attack on Si, or any bond of Si or Ge but Si–O, and nothing tested HfO₂, ZrO₂, a low-k film or any III–V compound but AlN. For Si–Si and Si–H bonds, ωB97M-V's barriers are 4 kJ/mol (5%) off on average against five etch rates of silicon, in baths with no oxidant. In our own tests, three new searches in place of the one, with an earlier and less thorough way of following them up, moved 102 barriers by 4 kJ/mol (6%) on average, 13 of them by over 10, and by at most 26. Converging and vibrating the structures again in a triple-zeta basis on every atom moved 21 smaller cases' barriers by 1.2 kJ/mol (1.4%) on average, and by at most 4. The forces leave out the grid's response. Adding it, on a finer grid, moved 34 structures' free energies by 0.3 kJ/mol on average (0.4% of a typical barrier), and by at most 3.", "separate_reactants": {"about": "The zero of every level is the cluster alone at 1 mol/L, and the etchant together with its waters at 1 mol/L, each in the continuum. The etchant's waters are arranged as in a further search, for forms with fewer hydrogen bonds, whose softer vibrations lower the free energy. ", "cluster": {"centre": "Si2", "centre's_charge": 0.09, "centre's_neighbours": [{"atoms": "Si2–Si1", "group": "SiH₃, which leaves", "length_ang": 2.343, "bond_order": 1.0, "charge": 0.41}, {"atoms": "Si2–Ge3", "group": "GeH₃", "length_ang": 2.392, "bond_order": 0.99, "charge": 0.25, "angle_from_the_leaving_atom": 110}, {"atoms": "Si2–Ge4", "group": "GeH₃", "length_ang": 2.392, "bond_order": 0.99, "charge": 0.25, "angle_from_the_leaving_atom": 110}, {"atoms": "Si2–H8", "group": "H", "length_ang": 1.49, "bond_order": 0.96, "charge": -0.1, "angle_from_the_leaving_atom": 109}], "highest_filled_eV": -9.526, "lowest_empty_eV": 1.182}, "etchant_with_its_waters": {"molecules": "HF₂⁻ + 3 H₂O", "highest_filled_eV": -11.33, "imaginary_modes_counted_as_real_per_cm": ["52i"]}}, "mechanism": "associative: the centre takes a new group, and the bond breaks afterwards", "lowest_path_found": [{"point": "the reactants' complex", "molecules": "Ge₂Si₂H₁₀ + HF₂⁻ + 3 H₂O", "free_energy_at_25_C_kJ_per_mol": {"ωB97M-V": 37.5, "PBE0-D3(BJ)": 35.2, "r²SCAN-D4": 33.8, "LC-ωPBE-D3(BJ)": 37.6, "ωB97M-V in C-PCM": 43.5}, "energy_without_thermal_terms_by_ωB97M-V_kJ_per_mol": -27.6, "centre": "Si2", "centre's_charge": 0.08, "centre's_neighbours": [{"atoms": "Si2–Si4", "group": "SiH₃, which leaves", "length_ang": 2.342, "bond_order": 1.0, "charge": 0.41}, {"atoms": "Si2–Ge1", "group": "GeH₃", "length_ang": 2.391, "bond_order": 0.99, "charge": 0.24, "angle_from_the_leaving_atom": 110}, {"atoms": "Si2–Ge3", "group": "GeH₃", "length_ang": 2.392, "bond_order": 0.99, "charge": 0.24, "angle_from_the_leaving_atom": 110}, {"atoms": "Si2–H13", "group": "H", "length_ang": 1.485, "bond_order": 0.96, "charge": -0.1, "angle_from_the_leaving_atom": 109}]}, {"point": "saddle 1", "what": "Between the two ends of its descents, Si2–F6 forms, H20 moves from F6 to O8 and H24 moves from O8 to F5.", "unstable_mode_per_cm": "160i", "that_mode_mostly_changes": ["Si2–F6", "F5–H24", "F6–H20", "O8–H24"], "free_energy_at_25_C_kJ_per_mol": {"PBE0-D3(BJ)": 83.1, "r²SCAN-D4": 73.9, "LC-ωPBE-D3(BJ)": 89.8, "ωB97M-V in C-PCM": 76.6}, "energy_without_thermal_terms_by_ωB97M-V_kJ_per_mol": 13.4, "centre": "Si2", "centre's_charge": 0.3, "centre's_neighbours": [{"atoms": "Si2–Si4", "group": "SiH₃, which leaves", "length_ang": 2.337, "bond_order": 0.99, "charge": 0.39}, {"atoms": "Si2–Ge1", "group": "GeH₃", "length_ang": 2.474, "bond_order": 0.85, "charge": 0.08, "angle_from_the_leaving_atom": 95}, {"atoms": "Si2–Ge3", "group": "GeH₃", "length_ang": 2.388, "bond_order": 0.98, "charge": 0.22, "angle_from_the_leaving_atom": 120}, {"atoms": "Si2–F6", "group": "F", "length_ang": 2.175, "bond_order": 0.16, "charge": -0.7, "hydrogen_bonds_accepted": 1, "angle_from_the_leaving_atom": 86}, {"atoms": "Si2–H13", "group": "H", "length_ang": 1.484, "bond_order": 0.93, "charge": -0.12, "angle_from_the_leaving_atom": 119}], "other_changing_bonds": [{"atoms": "F5–H24", "length_ang": 1.208, "bond_order": 0.35}, {"atoms": "F6–H20", "length_ang": 1.423, "bond_order": 0.2}, {"atoms": "O8–H20", "length_ang": 1.036, "bond_order": 0.63}, {"atoms": "O8–H24", "length_ang": 1.149, "bond_order": 0.48}]}, {"point": "intermediate 1", "what": "an adduct", "molecules": "Ge₂Si₂H₁₀F⁻ + HF + 3 H₂O", "free_energy_at_25_C_kJ_per_mol": {"ωB97M-V": 68.1, "PBE0-D3(BJ)": 71.6, "r²SCAN-D4": 64.7, "LC-ωPBE-D3(BJ)": 79.3, "ωB97M-V in C-PCM": 67.2}, "energy_without_thermal_terms_by_ωB97M-V_kJ_per_mol": -1.6, "centre": "Si2", "centre's_charge": 0.38, "centre's_neighbours": [{"atoms": "Si2–Si4", "group": "SiH₃, which leaves", "length_ang": 2.339, "bond_order": 0.98, "charge": 0.35}, {"atoms": "Si2–Ge1", "group": "GeH₃", "length_ang": 2.391, "bond_order": 0.96, "charge": 0.2, "angle_from_the_leaving_atom": 118}, {"atoms": "Si2–Ge3", "group": "GeH₃", "length_ang": 2.52, "bond_order": 0.79, "charge": 0.03, "angle_from_the_leaving_atom": 91}, {"atoms": "Si2–F6", "group": "F", "length_ang": 1.971, "bond_order": 0.24, "charge": -0.65, "hydrogen_bonds_accepted": 2, "angle_from_the_leaving_atom": 91}, {"atoms": "Si2–H13", "group": "H", "length_ang": 1.487, "bond_order": 0.92, "charge": -0.14, "angle_from_the_leaving_atom": 121}], "imaginary_modes_counted_as_real_per_cm": ["88i"]}, {"point": "held point 1", "what": "No lower saddle was found for this part, in which Si2–Si4 breaks. In its place this is the structure relaxed with Si2–Si4 held apart, from which DFT falls to the bonded side when it's let go.", "force_left_on_that_bond_eV_per_ang": 0.08, "free_energy_at_25_C_kJ_per_mol": {"ωB97M-V": 122.2, "PBE0-D3(BJ)": 133.0, "r²SCAN-D4": 123.2, "LC-ωPBE-D3(BJ)": 146.3, "ωB97M-V in C-PCM": 119.7}, "energy_without_thermal_terms_by_ωB97M-V_kJ_per_mol": 59.8, "centre": "Si2", "centre's_charge": 0.79, "centre's_neighbours": [{"atoms": "Si2–Si4", "group": "SiH₃, which leaves", "length_ang": 3.817, "bond_order": 0.05, "charge": -0.29}, {"atoms": "Si2–Ge1", "group": "GeH₃", "length_ang": 2.394, "bond_order": 0.97, "charge": 0.2, "angle_from_the_leaving_atom": 87}, {"atoms": "Si2–Ge3", "group": "GeH₃", "length_ang": 2.394, "bond_order": 0.97, "charge": 0.21, "angle_from_the_leaving_atom": 89}, {"atoms": "Si2–F5", "group": "F", "length_ang": 1.66, "bond_order": 0.58, "charge": -0.6, "hydrogen_bonds_accepted": 0, "angle_from_the_leaving_atom": 155}, {"atoms": "Si2–H13", "group": "H", "length_ang": 1.484, "bond_order": 0.91, "charge": -0.15, "angle_from_the_leaving_atom": 52}]}, {"point": "intermediate 2", "what": "an intermediate with the bond broken and a new group on the centre", "molecules": "Ge₂SiH₇F + SiH₃⁻ + HF + 3 H₂O", "free_energy_at_25_C_kJ_per_mol": {"ωB97M-V": 116.8, "PBE0-D3(BJ)": 124.8, "r²SCAN-D4": 120.3, "LC-ωPBE-D3(BJ)": 141.0, "ωB97M-V in C-PCM": 116.2}, "energy_without_thermal_terms_by_ωB97M-V_kJ_per_mol": 51.7, "centre": "Si2", "centre's_charge": 0.74, "centre's_neighbours": [{"atoms": "Si2–Si4", "group": "SiH₃, which leaves", "length_ang": 3.54, "bond_order": 0.06, "charge": -0.23}, {"atoms": "Si2–Ge1", "group": "GeH₃", "length_ang": 2.394, "bond_order": 0.97, "charge": 0.22, "angle_from_the_leaving_atom": 90}, {"atoms": "Si2–Ge3", "group": "GeH₃", "length_ang": 2.393, "bond_order": 0.97, "charge": 0.2, "angle_from_the_leaving_atom": 82}, {"atoms": "Si2–F6", "group": "F", "length_ang": 1.678, "bond_order": 0.54, "charge": -0.6, "hydrogen_bonds_accepted": 1, "angle_from_the_leaving_atom": 158}, {"atoms": "Si2–H13", "group": "H", "length_ang": 1.475, "bond_order": 0.92, "charge": -0.14, "angle_from_the_leaving_atom": 58}], "imaginary_modes_counted_as_real_per_cm": ["15i"]}, {"point": "saddle 2", "what": "Between the two ends of its descents, H20 moves from F6 to O8 and H24 moves from O8 to Si4.", "unstable_mode_per_cm": "266i", "that_mode_mostly_changes": ["Si4–H24", "F6–H20", "O8–H24"], "free_energy_at_25_C_kJ_per_mol": {"ωB97M-V": 123.4, "PBE0-D3(BJ)": 132.8, "r²SCAN-D4": 120.4, "LC-ωPBE-D3(BJ)": 144.1, "ωB97M-V in C-PCM": 116.1}, "energy_without_thermal_terms_by_ωB97M-V_kJ_per_mol": 65.3, "centre": "Si2", "centre's_charge": 0.79, "centre's_neighbours": [{"atoms": "Si2–Si4", "group": "SiH₃, which leaves", "length_ang": 4.013, "bond_order": 0, "charge": -0.18}, {"atoms": "Si2–Ge1", "group": "GeH₃", "length_ang": 2.391, "bond_order": 0.97, "charge": 0.2, "angle_from_the_leaving_atom": 77}, {"atoms": "Si2–Ge3", "group": "GeH₃", "length_ang": 2.393, "bond_order": 0.96, "charge": 0.21, "angle_from_the_leaving_atom": 158}, {"atoms": "Si2–F5", "group": "F", "length_ang": 1.666, "bond_order": 0.56, "charge": -0.62, "hydrogen_bonds_accepted": 0, "angle_from_the_leaving_atom": 90}, {"atoms": "Si2–H13", "group": "H", "length_ang": 1.478, "bond_order": 0.92, "charge": -0.14, "angle_from_the_leaving_atom": 45}], "other_changing_bonds": [{"atoms": "Si4–H24", "length_ang": 2.046, "bond_order": 0.36}, {"atoms": "F6–H20", "length_ang": 1.268, "bond_order": 0.3}, {"atoms": "O8–H20", "length_ang": 1.11, "bond_order": 0.53}, {"atoms": "O8–H24", "length_ang": 1.099, "bond_order": 0.55}], "other_imaginary_modes_counted_as_real_per_cm": ["7i"]}, {"point": "the products' complex", "molecules": "Ge₂SiH₇F₂⁻ + SiH₄ + 3 H₂O", "free_energy_at_25_C_kJ_per_mol": {"ωB97M-V": -44.3, "PBE0-D3(BJ)": -9.6, "r²SCAN-D4": -27.6, "LC-ωPBE-D3(BJ)": -21.4, "ωB97M-V in C-PCM": -44.6}, "energy_without_thermal_terms_by_ωB97M-V_kJ_per_mol": -111.3, "centre": "Si2", "centre's_charge": 0.87, "centre's_neighbours": [{"atoms": "Si2–Si4", "group": "SiH₄, which leaves", "length_ang": 4.717, "bond_order": 0, "charge": 0.57}, {"atoms": "Si2–Ge1", "group": "GeH₃", "length_ang": 2.399, "bond_order": 0.94, "charge": 0.16}, {"atoms": "Si2–Ge3", "group": "GeH₃", "length_ang": 2.397, "bond_order": 0.94, "charge": 0.17}, {"atoms": "Si2–F5", "group": "F", "length_ang": 1.908, "bond_order": 0.32, "charge": -0.63, "hydrogen_bonds_accepted": 2}, {"atoms": "Si2–F6", "group": "F", "length_ang": 1.746, "bond_order": 0.45, "charge": -0.68, "hydrogen_bonds_accepted": 0}, {"atoms": "Si2–H13", "group": "H", "length_ang": 1.486, "bond_order": 0.91, "charge": -0.17}]}], "barrier": {"at_25_C_kJ_per_mol": {"ωB97M-V": 123.4, "PBE0-D3(BJ)": 133.0, "r²SCAN-D4": 123.2, "LC-ωPBE-D3(BJ)": 146.3, "ωB97M-V in C-PCM": 119.7}, "range_over_the_methods_kJ_per_mol": 26.6, "that_range_as_percent_of_ωB97M-V's_barrier": 22, "by_ωB97M-V_it_runs": "from the separate reactants to saddle 2", "its_parts_by_ωB97M-V_kJ_per_mol": {"energy_in_a_vacuum": 38.0, "the_continuum": 27.3, "zero_point_energy": -2.6, "thermal_enthalpy": -4.6, "minus_T_times_entropy": 65.3}, "the_same_rise_by_the_structures'_B3LYP-D4_kJ_per_mol": 138.2}, "rates": [{"celsius": 25, "barrier_by_ωB97M-V_kJ_per_mol": 123.4, "log10_of_the_rate_per_second_with_1_mol_per_L_of_etchant": {"ωB97M-V": -8.8, "PBE0-D3(BJ)": -10.5, "r²SCAN-D4": -8.8, "LC-ωPBE-D3(BJ)": -12.8, "ωB97M-V in C-PCM": -8.2}, "log10_of_the_dilute_rate_constant_from_the_separate_reactants_by_ωB97M-V_L_per_mol_s": -8.8}, {"celsius": 80, "barrier_by_ωB97M-V_kJ_per_mol": 135.0, "log10_of_the_rate_per_second_with_1_mol_per_L_of_etchant": {"ωB97M-V": -7.1, "PBE0-D3(BJ)": -8.5, "r²SCAN-D4": -7.0, "LC-ωPBE-D3(BJ)": -10.4, "ωB97M-V in C-PCM": -6.5}}], "another_path": {"mechanism": "direct: no adduct of the new group was found to lie on the path", "points": ["the reactants' complex", {"point": "saddle 3", "what": "Between the two ends of its descents, Si2–F6 forms, Si2–Si4 breaks and H20 moves from F5 to Si4.", "unstable_mode_per_cm": "72i", "that_mode_mostly_changes": ["Si2–Si4", "Si4–H20"], "free_energy_at_25_C_kJ_per_mol": {"ωB97M-V": 124.3, "PBE0-D3(BJ)": 136.0, "r²SCAN-D4": 128.4, "LC-ωPBE-D3(BJ)": 144.0, "ωB97M-V in C-PCM": 129.7}, "energy_without_thermal_terms_by_ωB97M-V_kJ_per_mol": 67.9, "centre": "Si2", "centre's_charge": 0.69, "centre's_neighbours": [{"atoms": "Si2–Si4", "group": "SiH₃, which leaves", "length_ang": 3.363, "bond_order": 0.16, "charge": -0.11}, {"atoms": "Si2–Ge1", "group": "GeH₃", "length_ang": 2.397, "bond_order": 0.97, "charge": 0.22, "angle_from_the_leaving_atom": 77}, {"atoms": "Si2–Ge3", "group": "GeH₃", "length_ang": 2.397, "bond_order": 0.97, "charge": 0.21, "angle_from_the_leaving_atom": 80}, {"atoms": "Si2–F6", "group": "F", "length_ang": 1.703, "bond_order": 0.51, "charge": -0.58, "hydrogen_bonds_accepted": 2, "angle_from_the_leaving_atom": 177}, {"atoms": "Si2–H13", "group": "H", "length_ang": 1.475, "bond_order": 0.93, "charge": -0.13, "angle_from_the_leaving_atom": 82}], "other_changing_bonds": [{"atoms": "Si4–H20", "length_ang": 1.995, "bond_order": 0.36}, {"atoms": "F5–H20", "length_ang": 1.054, "bond_order": 0.5}]}, "the products' complex"], "barrier_at_25_C_kJ_per_mol": {"ωB97M-V": 124.3, "PBE0-D3(BJ)": 136.0, "r²SCAN-D4": 128.4, "LC-ωPBE-D3(BJ)": 144.0, "ωB97M-V in C-PCM": 129.7}}, "a_third_path": {"mechanism": "associative: the centre takes a new group, and the bond breaks afterwards", "points": ["the reactants' complex", "saddle 1", "intermediate 1", {"point": "saddle 4", "what": "Between the two ends of its descents, Si2–Si4 breaks, H23 moves from O8 to Si4 and H24 moves from F6 to O8.", "unstable_mode_per_cm": "781i", "that_mode_mostly_changes": ["Si4–H23", "O8–H23"], "free_energy_at_25_C_kJ_per_mol": {"ωB97M-V": 130.9, "PBE0-D3(BJ)": 137.2, "r²SCAN-D4": 124.0, "LC-ωPBE-D3(BJ)": 148.0, "ωB97M-V in C-PCM": 126.3}, "energy_without_thermal_terms_by_ωB97M-V_kJ_per_mol": 73.6, "centre": "Si2", "centre's_charge": 0.79, "centre's_neighbours": [{"atoms": "Si2–Si4", "group": "SiH₃, which leaves", "length_ang": 3.724, "bond_order": 0.04, "charge": -0.12}, {"atoms": "Si2–Ge1", "group": "GeH₃", "length_ang": 2.395, "bond_order": 0.97, "charge": 0.21, "angle_from_the_leaving_atom": 89}, {"atoms": "Si2–Ge3", "group": "GeH₃", "length_ang": 2.395, "bond_order": 0.97, "charge": 0.2, "angle_from_the_leaving_atom": 85}, {"atoms": "Si2–F5", "group": "F", "length_ang": 1.658, "bond_order": 0.58, "charge": -0.6, "hydrogen_bonds_accepted": 0, "angle_from_the_leaving_atom": 157}, {"atoms": "Si2–H13", "group": "H", "length_ang": 1.483, "bond_order": 0.91, "charge": -0.15, "angle_from_the_leaving_atom": 53}], "other_changing_bonds": [{"atoms": "Si4–H23", "length_ang": 1.964, "bond_order": 0.43}, {"atoms": "F6–H24", "length_ang": 1.332, "bond_order": 0.26}, {"atoms": "O8–H23", "length_ang": 1.146, "bond_order": 0.49}, {"atoms": "O8–H24", "length_ang": 1.075, "bond_order": 0.58}]}, "the products' complex"], "barrier_at_25_C_kJ_per_mol": {"ωB97M-V": 130.9, "PBE0-D3(BJ)": 137.2, "r²SCAN-D4": 124.0, "LC-ωPBE-D3(BJ)": 148.0, "ωB97M-V in C-PCM": 126.3}}, "net_reaction": {"about": "That bond's reaction with the neutral reagent, between separate molecules in the continuum with no explicit water, each at 1 mol/L but for water, which is pure. Against eight measured equilibria, ωB97M-V's net reactions are 28 kJ/mol (109%) too favourable for the four in which HF replaces a borate's OH, and 6 (47%) off on average for the rest. Against the NBS tables (Wagman et al., J. Phys. Chem. Ref. Data 11, Suppl. 2, 1982), ωB97M-V in SMD hydrates a lone HF 14 kJ/mol (43%) too weakly, and a water 4 kJ/mol (16%) too strongly, which by itself makes the side with HF too high.", "smiles": "F + [SiH3][SiH]([GeH3])[GeH3] >> F[SiH]([GeH3])[GeH3] + [SiH4]", "free_energy_at_25_C_kJ_per_mol": {"ωB97M-V": -96.5, "PBE0-D3(BJ)": -72.3, "r²SCAN-D4": -89.3, "LC-ωPBE-D3(BJ)": -80.3, "CCSD(T)": -88.9, "ωB97M-V in C-PCM": -96.4}, "energy_without_thermal_terms_by_ωB97M-V_kJ_per_mol": -87.6}, "other_saddles_or_held_points": {"about": "These are the structures' own B3LYP-D4 energies, with no thermal terms, above the reactants' complex. None is on the paths above.", "list": [{"between": ["the products' complex", "an intermediate with the bond broken and a new group on the centre"], "is_a_saddle": true, "energy_kJ_per_mol": 104.4, "changing_bonds_ang": ["Si–H 2.10", "O–H 1.07", "O–H 1.20", "O–H 1.22"]}, {"between": ["intermediate 2", "an intermediate with the bond broken and a new group on the centre"], "is_a_saddle": true, "energy_kJ_per_mol": 108.3, "changing_bonds_ang": ["Si–F 2.45", "F–H 1.17", "O–H 1.17"]}, {"between": ["the reactants' complex", "intermediate 2"], "is_a_saddle": true, "energy_kJ_per_mol": 123.0, "changing_bonds_ang": ["Si–Si 3.25"]}]}, "starts_in_the_search": 8691, "series": ["SiH–SiH₃, with SiH₃ or GeH₃ on the centre, in which what changes is the number of GeH₃ groups on the centre", "SiH(GeH₃)₂–SiH₃ with each etchant"], "structures_ang": {"the separate cluster": ["Si -1.937 -0.608 0.933", "Si -0.317 0.484 -0.358", "Ge 1.332 1.467 1.070", "Ge 0.727 -1.076 -1.842", "H -2.601 0.336 1.872", "H -1.293 -1.685 1.732", "H -2.983 -1.226 0.074", "H -0.971 1.559 -1.157", "H 0.694 2.475 2.049", "H 2.033 0.369 1.898", "H 2.407 2.207 0.246", "H 1.813 -0.384 -2.692", "H 1.397 -2.203 -1.029", "H -0.302 -1.716 -2.797"], "the reactants' complex": ["Ge -1.928 -1.554 1.122", "Si 0.022 -1.232 -0.224", "Ge 1.952 -1.245 1.190", "Si 0.190 -2.937 -1.821", "F -2.112 2.165 -1.724", "F -2.339 2.090 0.548", "O -0.051 2.030 1.864", "O 0.493 2.652 -2.403", "O 1.928 2.425 0.005", "H -1.969 -3.009 1.639", "H -1.915 -0.617 2.347", "H -3.221 -1.295 0.322", "H -0.065 0.079 -0.916", "H 2.334 -2.692 1.569", "H 3.163 -0.597 0.483", "H 1.686 -0.464 2.494", "H -0.993 -2.947 -2.724", "H 1.410 -2.774 -2.656", "H 0.265 -4.257 -1.140", "H 0.023 1.169 2.302", "H 1.240 2.235 0.693", "H -0.920 2.009 1.389", "H -0.439 2.461 -2.160", "H 0.994 2.557 -1.563", "H -2.227 2.122 -0.612", "H 2.478 1.628 -0.024"], "saddle 1": ["Ge -0.594 -2.575 2.768", "Si 0.106 -0.351 1.943", "Ge 1.396 -1.185 0.115", "Si -2.066 0.432 1.584", "F 2.106 2.401 -2.330", "F 0.768 1.640 1.369", "O -1.162 0.606 -2.160", "O 0.251 2.485 -0.882", "O 1.163 0.255 -3.579", "H -1.669 -2.546 3.899", "H -1.214 -3.515 1.691", "H 0.570 -3.414 3.379", "H 0.818 0.046 3.183", "H 0.468 -1.846 -0.929", "H 2.258 -0.137 -0.618", "H 2.353 -2.298 0.612", "H -2.850 -0.602 0.851", "H -2.736 0.621 2.904", "H -2.190 1.710 0.836", "H 0.481 2.129 0.065", "H -1.863 0.940 -2.740", "H -0.402 0.397 -2.760", "H -0.377 1.825 -1.293", "H 1.179 2.463 -1.558", "H 1.603 1.034 -3.153", "H 1.604 -0.518 -3.196"], "intermediate 1": ["Ge -2.307 0.669 0.733", "Si -1.055 -0.500 -0.935", "Ge -2.373 -2.618 -0.581", "Si 0.927 -1.559 -0.286", "F 3.504 2.248 -0.284", "F -0.073 1.161 -1.337", "O 0.942 0.742 2.799", "O 1.278 2.320 0.601", "O 2.288 1.282 -2.700", "H -1.988 0.064 2.124", "H -3.831 0.490 0.533", "H -2.032 2.188 0.831", "H -1.456 -0.443 -2.366", "H -2.579 -3.089 0.895", "H -1.805 -3.902 -1.273", "H -3.836 -2.551 -1.132", "H 1.294 -2.604 -1.285", "H 2.118 -0.686 -0.107", "H 0.697 -2.265 1.007", "H 0.714 1.909 -0.106", "H 1.536 -0.026 2.819", "H 0.049 0.359 2.776", "H 1.173 1.734 1.395", "H 2.552 2.274 0.132", "H 2.856 1.595 -1.972", "H 1.404 1.210 -2.280"], "held point 1": ["Ge -1.758 1.238 0.156", "Si 0.259 2.503 -0.098", "Ge 1.903 1.822 -1.700", "Si 1.821 0.112 2.436", "F -0.263 3.973 -0.663", "F -0.142 -0.840 -2.041", "O 0.955 -1.753 -0.148", "O -1.163 -3.288 0.633", "O -2.468 -2.177 -1.540", "H -2.472 1.105 -1.203", "H -1.538 -0.157 0.754", "H -2.691 2.032 1.101", "H 0.874 2.824 1.214", "H 2.558 0.473 -1.374", "H 1.272 1.758 -3.105", "H 3.008 2.904 -1.730", "H 0.828 0.845 3.335", "H 2.367 -0.840 3.501", "H 2.944 1.143 2.514", "H -1.694 -1.629 -1.800", "H 0.381 -1.207 -1.180", "H 1.196 -1.084 0.583", "H 0.255 -2.338 0.245", "H -1.554 -2.956 1.455", "H -1.738 -2.928 -0.087", "H -3.138 -1.534 -1.260"], "intermediate 2": ["Ge -1.882 -1.717 -2.418", "Si -1.183 -0.514 -0.470", "Ge -0.582 -1.893 1.391", "Si 2.211 -1.039 -1.331", "F 0.724 3.317 -0.516", "F -2.542 0.321 0.050", "O 2.268 1.779 0.466", "O -1.286 2.694 1.316", "O 0.777 1.493 2.724", "H -3.414 -1.609 -2.601", "H -1.519 -3.209 -2.287", "H -1.206 -1.162 -3.688", "H -0.264 0.603 -0.760", "H -0.564 -3.374 0.965", "H 0.810 -1.534 1.947", "H -1.613 -1.732 2.531", "H 2.141 -0.995 -2.857", "H 2.860 -2.418 -1.228", "H 0.764 -1.557 -1.147", "H 0.569 0.577 2.962", "H 2.328 0.917 -0.057", "H 1.418 2.632 -0.122", "H -0.692 2.973 0.587", "H -1.887 2.044 0.915", "H 1.812 1.556 1.321", "H -0.045 1.848 2.305"], "saddle 2": ["Ge -1.315 -2.223 0.709", "Si 0.336 -1.458 -0.842", "Ge 2.581 -2.039 -0.251", "Si -2.796 0.918 -1.650", "F 0.035 -2.320 -2.236", "F 0.230 3.653 0.297", "O 2.349 2.130 0.481", "O -1.256 1.901 0.908", "O 0.747 0.114 1.282", "H -2.232 -3.275 0.046", "H -0.618 -2.901 1.910", "H -2.198 -1.087 1.253", "H 0.186 -0.060 -1.296", "H 3.122 -3.160 -1.169", "H 3.532 -0.830 -0.373", "H 2.647 -2.550 1.203", "H -2.215 1.284 -3.008", "H -2.823 -0.594 -1.823", "H -4.261 1.206 -1.954", "H -0.591 2.740 0.612", "H 2.958 2.500 1.137", "H 1.604 2.788 0.408", "H -0.634 1.156 1.128", "H -1.822 1.583 0.022", "H 1.444 0.791 1.068", "H 0.992 -0.267 2.139"], "the products' complex": ["Ge -1.620 0.693 1.009", "Si -1.572 -0.315 -1.168", "Ge 0.165 0.173 -2.746", "Si 1.353 3.309 -0.422", "F -0.363 -1.597 -0.434", "F -2.703 0.820 -1.860", "O 0.968 -2.082 3.104", "O -1.133 -3.214 1.577", "O 2.012 -0.996 0.706", "H -2.283 -0.243 2.050", "H -2.408 2.026 1.051", "H -0.206 0.998 1.555", "H -2.472 -1.468 -1.430", "H -0.180 1.327 -3.719", "H 1.493 0.562 -2.055", "H 0.495 -1.062 -3.623", "H 1.241 4.453 0.519", "H 2.125 3.732 -1.617", "H -0.003 2.879 -0.836", "H 2.054 2.189 0.249", "H 0.207 -2.533 2.677", "H -0.890 -2.675 0.790", "H 1.168 -1.170 0.231", "H 1.417 -1.648 2.346", "H 2.082 -0.029 0.728", "H -0.947 -4.129 1.320"], "saddle 3": ["Ge -1.788 -2.028 1.201", "Si -0.677 -0.129 0.250", "Ge 1.717 -0.085 0.360", "Si 0.070 -2.614 -1.890", "F 0.183 0.142 -3.123", "F -1.079 1.077 1.382", "O -0.255 3.564 0.244", "O 0.929 2.686 -2.170", "O 0.444 1.165 3.818", "H -3.060 -2.392 0.413", "H -0.876 -3.264 1.274", "H -2.201 -1.648 2.641", "H -1.319 0.430 -0.955", "H 2.216 -1.363 1.063", "H 2.407 0.023 -1.008", "H 2.149 1.126 1.222", "H 0.604 -3.235 -3.165", "H 0.995 -3.244 -0.879", "H -1.182 -3.433 -1.694", "H 0.089 -0.724 -2.530", "H -1.029 4.113 0.045", "H -0.610 2.824 0.769", "H 0.473 2.915 -1.332", "H 0.622 1.790 -2.407", "H -0.150 1.179 3.047", "H 1.329 1.124 3.422"], "saddle 4": ["Ge 0.685 -1.138 -2.591", "Si 0.987 1.137 -1.908", "Ge 1.441 1.667 0.383", "Si -2.596 1.240 -0.897", "F 2.355 1.617 -2.714", "F -1.511 -0.587 3.063", "O 1.021 -1.076 3.381", "O -1.460 -1.147 0.725", "O 1.170 -1.736 0.727", "H 0.495 -1.145 -4.125", "H -0.534 -1.813 -1.948", "H 1.951 -1.958 -2.270", "H -0.078 2.008 -2.463", "H 0.321 1.248 1.341", "H 1.626 3.199 0.484", "H 2.761 1.002 0.821", "H -2.136 2.670 -0.702", "H -2.746 1.216 -2.405", "H -4.055 1.390 -0.502", "H 0.050 -0.843 3.328", "H 1.476 -0.234 3.527", "H 1.236 -1.556 1.700", "H -1.774 -0.248 0.086", "H -1.520 -0.877 1.764", "H 1.331 -2.686 0.627", "H -0.496 -1.352 0.569"]}, "run_times": ["search by a learned potential (OrbMol-v2) plus a model of solvation (26 atoms): 890 s on 32 vCPUs (AMD EPYC).", "convergence of saddles, with the descents to their ends, by B3LYP-D4 in C-PCM water, in PySCF, 8 runs (26 atoms): 664 to 1,218 s each on 8 vCPUs (AMD EPYC, Intel Xeon).", "relaxation of the lowest candidates by B3LYP-D4 in C-PCM water, in PySCF, 5 runs (26 atoms): 164 to 658 s each on 8 vCPUs (AMD EPYC, Intel Xeon).", "vibrations by B3LYP-D4 in C-PCM water, in PySCF, 10 runs (14 to 26 atoms): 206 to 1,653 s each on 16 vCPUs (AMD EPYC, Intel Xeon).", "def2-TZVPD single points in PySCF, in four functionals in SMD water, and in ωB97M-V also in C-PCM and a vacuum, 15 runs (2 to 26 atoms): 11 to 1,069 s each on 4 vCPUs (AMD EPYC, Intel Xeon).", "search by a learned potential (OrbMol-v2) plus a model of solvation, 3 runs (11 to 14 atoms): 18 to 333 s each on 16 vCPUs (AMD EPYC).", "relaxation of the lowest candidates by B3LYP-D4 in C-PCM water, in PySCF, 5 runs (2 to 14 atoms): 12 to 105 s each on 4 vCPUs (AMD EPYC).", "vibrations by B3LYP-D4 in C-PCM water, in PySCF, 4 runs (2 to 12 atoms): 7 to 245 s each on 4 vCPUs (AMD EPYC).", "search by a learned potential (OrbMol-v2) plus a model of solvation, 2 runs (2 to 5 atoms): 11 to 16 s each on 4 vCPUs (AMD EPYC)."]}